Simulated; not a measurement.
{"formula": "K2ScNp3O12", "space_group": "C2/m", "property": "magnetic ordering temperature, exchange couplings and magnons", "method": {"name": "r²SCAN+U (U = 1 eV on Np) fit to collinear orders' energies, with a classical Monte Carlo", "program": "The DFT code and UppASD 6.0.2", "known_error": "Our tests had too few crystals with such spins to give its error."}, "notes": ["These values belong to the calculated collinear order, which may well not be the real one, and another order would have others.", "The couplings are from the energies of collinear orders, with the relaxed crystal held. 20 runs were made, in cells of up to 36 atoms. The k-meshes have 18 to 27 points.", "The Curie–Weiss temperature is much rougher than an ordering temperature, and can have the wrong sign where couplings compete.", "With the same couplings, quantum spins S would have mean-field and Curie–Weiss temperatures (S + 1)/S times as large as these classical ones.", "With a U the couplings and magnons may still be too strong. Classical spins order too low, which can hide that in the temperature.", "An element's sites are numbered as they come in the structure.", "The remaining notes are on the crystal's structure and ground state.", "The ground state's moments on neptunium are the spins alone, without the orbital moments that spin–orbit coupling brings. The real moments on neptunium, and their order, may be quite different, or they may vanish.", "With spin–orbit coupling a gap in r²SCAN+U is usually too narrow, so it needn't be nearer the real one than the gap without.", "r²SCAN+U can choose the wrong magnetic order, or give one to a crystal that really has none.", "With a U, an order of the f orbitals can distort a crystal far more than it really does."], "caution": "Some of these results are doubtful; see the notes after them.", "values": {"neel_temperature_K": null}, "structure": {"cell": {"a": 12.749, "b": 7.864, "c": 7.565, "beta": 121.8}, "sites": [["K", "4i", 0.3507, 0, 0.6755], ["Sc", "2a", 0, 0, 0], ["Np", "2c", 0, 0, 0.5], ["Np", "4e", 0.25, 0.25, 0], ["O", "4i", 0.0623, 0, 0.3175], ["O", "4i", 0.3202, 0, 0.0574], ["O", "8j", 0.1275, 0.183, 0.6752], ["O", "8j", 0.1282, 0.1926, 0.0655]], "relaxed_in": "r²SCAN+U (U = 1 eV on Np)", "starting_structure": "a calculated one from the Alexandria database"}, "ground_state": {"method": "r²SCAN+U", "program": "dft", "energy_above_hull_meV_per_atom": 92, "magnetic_order": "antiferromagnetic"}, "notes_on_the_results": {"notes": ["Because of the f moments of Np, none of the figures below is given as a value.", "They are fitted to E = −Σ J e·e over pairs of unit vectors, so a positive J favours parallel spins. There are 9 couplings, out to 7.9 Å, which take in those of longer bonds. Of the couplings, 3 are too small to tell from none, and taken as none. The fit misses the energies by 0.00 meV per spin, where those energies span 6.2 meV per spin. The spins are Np2 1.0 μB, by the orders' net moments. Spin–orbit coupling is left out, and the functional describes the f moments of Np badly, so what follows may be far from the truth.", "The chief couplings in meV, each with the first atom's number of such neighbours and how their spins lie: Np2–Np2 −2.88 (2 at 3.93 Å, opposed), −0.05 (2 at 6.37 Å, opposed), +0.01 (2 at 6.86 Å, opposed), −0.10 (2 at 7.49 Å, parallel), +0.08 (2 at 7.86 Å, parallel), +0.11 (2 at 7.91 Å, parallel).", "All of one atom's couplings add up to: Np2 +6.03 meV. In such a sum each counts as positive where it favours this order. In the model, parallel spins lie 5.9 meV per spin above this order, with the structure held.", "Cooled in UppASD, the model ends in another collinear order, 0.09 meV per spin below this order. That gain is 2.9% of the cooled state's energy. In that state the Np2–Np2 pairs at 6.37 Å that are opposed in this order have a mean cosine of +1.00, and the Np2–Np2 pairs at 7.49 Å that are parallel in this order have a mean cosine of −1.00.", "In a classical Monte Carlo (UppASD) the cooled state orders at 6.9 K, against 24 K in mean field. That state isn't the collinear order that was calculated. In one direction its order has next to no stiffness, since its layers or chains are hardly coupled or since couplings cancel, and a lone layer or chain of such spins never quite orders. So the Monte Carlo's figure is only an estimate: the temperature at which the order spreads across the finite sample that was simulated, or across one of its layers. Whether and where the real crystal orders would depend on its anisotropy and on quantum fluctuations, which are left out. The Curie–Weiss temperature is −22 K for these classical spins.", "The remaining notes are on the crystal's structure and ground state.", "The crystal's relaxation began in space group R-3m with 18 atoms in the primitive cell, and didn't keep that symmetry."]}, "run_times": {"this_property": ["r²SCAN+U single point, 19 runs (spin-polarised): from 26 s to 2.2 min (both of those: 36 atoms, 18 k-points) on 16 vCPUs, summing to 25 min.", "r²SCAN+U single point (18 atoms, 3×3×3 k-mesh, spin-polarised): 90 s on 4 vCPUs (Intel Xeon).", "UppASD, classical Heisenberg Monte Carlo temperature scan with the model's ground state (2 spins and 12 couplings per cell, supercells of some thousands of spins): 23 s on 16 vCPUs (Intel Xeon).", "Together these used 6.9 vCPU-hours."]}}